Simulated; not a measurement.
{"formula": "TiPdCuAl", "space_group": "F-43m", "property": "relaxed structure and formation energy", "method": {"name": "r²SCAN", "program": "dft", "known_error": "On alloys and other crystals with few anions or none in our tests, it missed measured formation enthalpies by 0.05 eV per atom and volumes by 1.5% on average. Its competing phases and elements may have used one too. Put on one zero, their energies agreed within 0.13 meV per atom in nine of ten, but about one magnetic run in fifty ended in another state."}, "notes": ["A learned potential took the relaxation's first steps, and DFT finished it. No distortion of lower symmetry was looked for, except any that an order of spins or orbitals brings, so the crystal may be unstable against one.", "The hull is built from a list of measured and predicted phases of these elements, in the same method. Most of those were relaxed by a learned potential and then loosely by DFT, which in a few left the potential's cell as it was.", "In our tests the cohesive energies of 22 transition metals missed by 0.4 eV per atom on average, and a compound carries its elements' errors in proportion.", "The states at the Fermi level are averaged over about 0.1 eV.", "The formation energy is relative to ω-Ti (lower in r²SCAN than its usual form), fcc Pd (ferromagnetic in r²SCAN, unlike the real metal; the moments lower that metal by about 10 meV per Pd atom), fcc Cu and fcc Al.", "Our list of phases has no other structure of this formula, so none was compared."], "structure": {"cell": {"a": 6.106}, "sites": [["Ti", "4a", 0, 0, 0], ["Pd", "4c", 0.25, 0.25, 0.25], ["Cu", "4d", 0.75, 0.75, 0.75], ["Al", "4b", 0.5, 0.5, 0.5]], "relaxed_in": "r²SCAN", "before_relaxation": {"source": "a calculated one from the Alexandria database", "space_group": "F-43m", "cell": {"a": 6.156}, "sites": [["Ti", "4a", 0, 0, 0], ["Pd", "4c", 0.25, 0.25, 0.25], ["Cu", "4d", 0.75, 0.75, 0.75], ["Al", "4b", 0.5, 0.5, 0.5]]}}, "values": {"formation_energy_eV_per_atom": -0.569, "energy_above_hull_meV_per_atom": 0, "cohesive_energy_eV_per_atom": 4.64, "band_gap_eV": 0.0, "states_at_fermi_level_per_eV_per_atom": 0.45, "unenhanced_sommerfeld_coefficient_mJ_per_K2_per_mol_of_atoms": 1.07, "density_g_per_cm3": 7.14, "volume_Å3_per_atom": 14.23, "magnetic_order": "none", "dimensions_of_bonding": 3, "is_polar": false, "nearest_neighbours_Å": {"Cu–Al": 2.64, "Pd–Al": 2.64, "Ti–Pd": 2.64}, "neighbours": {"Ti": "4 Pd at 2.64 Å, 4 Cu at 2.64 Å and 6 Al at 3.05 Å", "Pd": "4 Ti at 2.64 Å, 4 Al at 2.64 Å and 6 Cu at 3.05 Å", "Cu": "4 Al at 2.64 Å, 4 Ti at 2.64 Å and 6 Pd at 3.05 Å", "Al": "4 Pd at 2.64 Å, 4 Cu at 2.64 Å and 6 Ti at 3.05 Å"}, "lowest_mixture_of_other_formulas": [{"formula": "Ti2PdCu3Al2", "space_group": "P-4m2", "share_of_atoms": 0.667, "formation_energy_eV_per_atom": -0.457, "structure_is_from": "OQMD"}, {"formula": "Pd2TiAl", "space_group": "Fm-3m", "share_of_atoms": 0.333, "formation_energy_eV_per_atom": -0.774, "structure_is_from": "the Materials Project"}], "energy_above_that_mixture_meV_per_atom": -7}, "notes_on_the_results": {"notes": ["The relaxed crystal is itself among the listed phases, one from OQMD.", "No lower state came from starting with parallel or opposed spins."]}, "run_times": {"relaxation_and_ground_state": ["The learned potential PET-MAD, first guess at the structure, which DFT may not use (4 atoms): 13 s on 4 vCPUs (AMD EPYC).", "r²SCAN single point, 7 runs: from 6 s (4 atoms, 6×6×6 k-mesh, spin-polarised) to 19 s (8 atoms, 256 k-points, spin-polarised, light settings) on 4 vCPUs (AMD EPYC), summing to 71 s.", "r²SCAN relaxation, 2 runs (4 atoms, 4 steps): 9 s (9×9×9 k-mesh) and 21 s (16×16×16 k-mesh) on 4 vCPUs (AMD EPYC).", "r²SCAN single point with band energies (4 atoms, 9×9×9 k-mesh, bands at 132 k-points): 11 s on 4 vCPUs (AMD EPYC).", "Together these used 8.3 vCPU-minutes."]}}